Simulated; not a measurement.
{"formula": "Tl3Mg2ZnF9", "space_group": "P-3m1", "property": "effective masses", "method": {"name": "r²SCAN without spin–orbit coupling or phonons, as the bare bands' conductivity masses, averaged over each edge's carriers at 300 K", "program": "The DFT code and BoltzTraP2 26.3.1", "known_error": "Without spin–orbit coupling, masses in compounds of Tl, Pb, Bi, Po or At can be far off, and in our tests on two lead chalcogenides were about four times the measured ones or more."}, "notes": ["A carrier's mass is the harmonic mean over directions.", "The distance to the next band is the least at one k-point, among the states within 0.1 eV of the edge.", "Spin–orbit coupling on its heavy atoms can change the masses markedly.", "The remaining notes are on the crystal's structure and ground state.", "Without spin–orbit coupling, the gap in r²SCAN of a halide of Tl or Pb is typically about 10% too narrow.", "With spin–orbit coupling a gap in r²SCAN is usually too narrow, so it needn't be nearer the real one than the gap without."], "values": {"electron_mass_mₑ": 0.48, "electron_masses_by_direction_mₑ": {"in the ab plane": 0.48, "along c": 0.47}, "electron_density_of_states_mass_mₑ": 1.1, "effective_density_of_conduction_states_at_300_K_per_cm3": 2.9e+19, "conduction_bottom_at": "L", "distance_to_the_next_conduction_band_eV": 1.05, "hole_mass_mₑ": 1.9, "hole_masses_by_direction_mₑ": {"in the ab plane": 1.9, "along c": 1.9}, "hole_density_of_states_mass_mₑ": 7.7, "effective_density_of_valence_states_at_300_K_per_cm3": 5.4e+20, "valence_top_at": "M", "distance_to_the_next_valence_band_eV": 0.03}, "structure": {"cell": {"a": 5.788, "c": 7.091}, "sites": [["Tl", "1a", 0, 0, 0], ["Tl", "2d", "1/3", "2/3", 0.3365], ["Mg", "2d", "1/3", "2/3", 0.8371], ["Zn", "1b", 0, 0, 0.5], ["F", "3e", 0.5, 0, 0], ["F", "6i", 0.1684, 0.8316, 0.6692]], "relaxed_in": "r²SCAN", "starting_structure": "a calculated one from the Alexandria database"}, "ground_state": {"method": "r²SCAN", "program": "dft", "energy_above_hull_meV_per_atom": 1, "magnetic_order": "none"}, "run_times": {"this_property": ["r²SCAN single point with band energies (15 atoms, 4×4×4 k-mesh, bands at 38 k-points): 14 s on 4 vCPUs (Intel Xeon).", "r²SCAN single point with band energies, 5 runs (15 atoms, 4×4×4 k-mesh): from 10 s to 28 s (both of those: bands at 320 k-points) on 16 vCPUs (Intel Xeon), summing to 79 s.", "BoltzTraP2, band interpolation and Boltzmann transport (15 atoms, 4 bands, 759 irreducible k-points): 17 s on 4 vCPUs (Intel Xeon).", "Together these used 23 vCPU-minutes."]}}